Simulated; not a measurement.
{"formula": "Rh4GeAs3", "space_group": "Pm", "property": "Bader charges", "method": {"name": "r²SCAN, with Bader's analysis of the density", "program": "our DFT code", "known_error": "In our tests on over 100 crystals, our DFT code's and VASP's mean charges of an element differed by 0.01 e in the median, and by about 0.3 e at most, in perchlorates, where our DFT code's match a calculation with all the electrons."}, "notes": ["Sites are numbered by element in the order of the structure's list, and are given only where an element's atoms differ by 0.05 e or more.", "A Bader charge is not an oxidation state: in a salt it's usually smaller, and in an alloy it also counts how the atoms share the space.", "Our own script averages the atoms' charges, and gives any maximum of the density on a bond between two like atoms of a non-metal or metalloid to those atoms.", "Electrons between the atoms, as in an electride, count as an atom's unless the density has a maximum there."], "values": {"mean_charges_e": {"Rh": -0.18, "Ge": 0.45, "As": 0.09}, "charges_of_unlike_sites_e": {"Rh1": -0.15, "Rh2": -0.14, "Rh3": -0.24, "Rh4": -0.18, "As1": 0.11, "As2": 0.06, "As3": 0.1}, "mean_basin_volumes_Å3": {"Rh": 15.6, "Ge": 14.0, "As": 15.7}}, "structure": {"cell": {"a": 5.591, "b": 3.619, "c": 6.103, "beta": 90.09}, "sites": [["Rh", "1a", 0, 0, 0], ["Rh", "1a", 0.4993, 0, 0.8931], ["Rh", "1b", 0.0004, 0.5, 0.3916], ["Rh", "1b", 0.4979, 0.5, 0.499], ["Ge", "1a", 0.8043, 0, 0.6077], ["As", "1a", 0.3064, 0, 0.2813], ["As", "1b", 0.1875, 0.5, 0.777], ["As", "1b", 0.6959, 0.5, 0.1086]], "relaxed_in": "r²SCAN", "starting_structure": "a calculated one from the Open Quantum Materials Database"}, "ground_state": {"method": "r²SCAN", "program": "our DFT code", "energy_above_hull_meV_per_atom": 7, "magnetic_order": "none"}, "run_times": {"this_property": ["Our DFT code, r²SCAN single point with Bader charges (8 atoms, 672 k-points): 27 s on 16 vCPUs (AMD EPYC)."]}}